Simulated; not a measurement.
{"formula": "Ag7CuF12", "space_group": "R-3", "property": "band gap", "method": {"name": "HSE06, without phonons or spin–orbit coupling", "program": "dft", "known_error": "In our tests HSE06 and r²SCAN disagreed on which magnets are half-metals, as on Co₂MnSi and Co₂FeSi, and we have no test of one spin's gap against measurement."}, "notes": ["HSE06 exaggerates a metal's splitting of the spins, and can make a half-metal of one that really has no such gap, or no moments.", "The calculation keeps the crystal's symmetry, so it could miss a gap that needs orbitals or charges to order, or atoms to pair.", "The remaining notes are on the crystal's structure and ground state.", "Without a U, r²SCAN can turn an insulating oxide or halide with moments into a metal.", "r²SCAN can give a metal moments that are too large, or that the real one lacks, and can choose the wrong order."], "caution": "The crystal's structure or ground state is in some doubt; see the notes after the results.", "structure": {"cell": {"a": 12.592, "c": 6.234}, "sites": [["Ag", "3a", 0, 0, 0], ["Ag", "18f", 0.025, 0.4426, 0.1819], ["Cu", "3b", 0, 0, 0.5], ["F", "18f", 0.0167, 0.4259, 0.687], ["F", "18f", 0.0449, 0.9045, 0.3213]], "relaxed_in": "r²SCAN", "starting_structure": "a calculated one from the Alexandria database"}, "values": {"band_gap_eV": 0.0, "gap_of_one_spin_eV": 3.29}, "ground_state": {"method": "r²SCAN", "program": "dft", "energy_above_hull_meV_per_atom": 73, "band_gap_eV": 0.0, "magnetic_order": "ferromagnetic"}, "notes_on_the_results": {"notes": ["It is a half-metal in HSE06: the majority spin has a gap of 3.29 eV, with the Fermi level about 0.9 eV above the gap's lower edge.", "In r²SCAN it is a half-metal too.", "The remaining notes are on the crystal's structure and ground state.", "The Cu ions lie on a symmetry axis and, by a rough count from the net moment, may have their d level partly filled. Uniform strains that split it led to no clearly lower state, but no run started from a Jahn–Teller distortion that alternates from ion to ion. So r²SCAN could have missed a gap that needs such a distortion, or an order of the orbitals or charges."]}, "run_times": {"this_property": ["HSE06 single point with band energies (20 atoms, 80 k-points, bands at 7 k-points, spin-polarised): 3.1 min on 16 vCPUs (AMD EPYC).", "HSE06 single point with band energies (20 atoms, 80 k-points, bands at 7 k-points, spin-polarised): 94 s on 32 vCPUs (AMD EPYC).", "PBEsol+U single point, 6 runs (20 atoms, 3×3×3 k-mesh, spin-polarised): 10 to 31 s each on 4 vCPUs (AMD EPYC), summing to 2.3 min.", "PBEsol+U search for the lowest filling of the orbitals (20 atoms, 3×3×3 k-mesh, spin-polarised, light settings): 5.7 min on 4 vCPUs (AMD EPYC).", "Together these used 2.2 vCPU-hours."]}}